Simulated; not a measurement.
{"formula": "La3CuSiS7", "space_group": "P6_3", "property": "point defect", "of": {"defect": "Si vacancy"}, "method": {"name": "r²SCAN supercell at one k-point, searched from several starting structures in PBEsol, corrected for its size, and set against HSE06's band edges", "program": "VASP 6.6.1, with our DFT code for the band edges and the permittivity, and pydefect 0.10.1 for the correction", "known_error": "This sort of defect wasn't checked systematically, but donors' levels deeper than 0.1 eV were 0.4 eV from measured ones on average, and anion vacancies' 0.6 eV; formation energies were 0.5 eV off for Schottky and Frenkel pairs, nearly all in halides, and a like calculation of neutral oxygen vacancies was 0.8 eV off."}, "notes": ["Charges from +2 to −4 were calculated, in a supercell of 48 atoms whose images lie 10.4 Å apart. There, at one mean-value k-point, away from Γ, VASP relaxed 46 defect structures with PBEsol, and then, with r²SCAN, the best at each charge that the defect held. A relaxation stops, often at its first step in the second functional, once it is predicted to gain under 4 meV more in the first or 8 meV in the second, and that gain is counted. One that runs out of steps may have up to 50 meV left. The size correction (after Kumagai and Oba) uses a static permittivity of 14.1 to 15.8 by axis.", "At a charge of −2 or above, the vacancy's holes can bond the anions around it in many ways. So further starting structures brought those anions together, or moved one towards the empty site. The most promising new structures, if any, were also relaxed in r²SCAN, and count where it finds them clearly lower. A still lower one isn't ruled out. Much of the conduction-band bottom lies on La, whose 4f levels r²SCAN misplaces, so the defect's levels are less sure than usual.", "The remaining notes are on the crystal's structure and ground state.", "r²SCAN puts Cu's and Ag's filled d levels too high, so such a compound's gap is typically 0.6 to 1.1 eV too narrow, and can close."], "caution": "Some of these results are doubtful; see the notes after them.", "values": {"host_band_gap_eV": 2.67, "stable_charges": [2, 0, -2, -4], "further_charges_may_be_stable": true, "transition_levels": [{"charges": "+2/0", "above_valence_band_eV": 0.95, "below_conduction_band_eV": 1.72}, {"charges": "0/-2", "above_valence_band_eV": 1.33, "below_conduction_band_eV": 1.34}, {"charges": "-2/-4", "above_valence_band_eV": 1.94, "below_conduction_band_eV": 0.73}], "formation_energy_with_fermi_level_at_valence_band_top_eV": {"+2": 0.17, "+1": 1.28, "0": 2.06, "-1": 3.77, "-2": 4.72, "-3": 7.08, "-4": 8.6}, "formation_energy_with_fermi_level_in_mid_gap_eV": 2.05, "growth_for_these_energies": {"favours_the_defect": "most", "chemical_potentials_from_elements_at_0_K_eV": {"Si": -2.89}, "in_equilibrium_with": ["solid CuS from the Materials Project", "solid LaS₂ from the Materials Project"]}, "opposite_growth": {"chemical_potentials_from_elements_at_0_K_eV": {"Si": 0.0}, "in_equilibrium_with": ["elemental Si"], "adds_to_formation_energy_eV": 2.89}}, "structure": {"cell": {"a": 10.358, "c": 5.851}, "sites": [["La", "6c", 0.1233, 0.3568, 0], ["Cu", "2a", 0, 0, 0.0223], ["Si", "2b", "1/3", "2/3", 0.4138], ["S", "2b", "1/3", "2/3", 0.7732], ["S", "6c", 0.0843, 0.2466, 0.5135], ["S", "6c", 0.1161, 0.5899, 0.2752]], "relaxed_in": "r²SCAN", "starting_structure": "a calculated one from the Materials Project"}, "ground_state": {"method": "r²SCAN", "program": "our DFT code", "energy_above_hull_meV_per_atom": 0, "magnetic_order": "none"}, "notes_on_the_results": {"notes": ["Aligned by the mean electrostatic potential, HSE06's valence-band top lies 0.49 eV below r²SCAN's, and its conduction-band bottom 0.14 eV above r²SCAN's, whose gap is 2.04 eV with the supercell's settings. Unless it is said below, a deep level stays put while those edges move, so its depth changes by that edge's shift.", "The level (+2/0) takes more than one electron at once (negative U), and there the charge +1 lies 0.17 eV higher. The level (0/−2) takes more than one electron at once (negative U), and there the charge −1 lies 0.38 eV higher. The level (−2/−4) takes more than one electron at once (negative U), and there the charge −3 lies 0.42 eV higher.", "At a charge of −4, its 4 nearest S (at first 2.10 to 2.14 Å away) move about 0.25 Å outwards. At a charge of −2, one S atom nearby moves 1.3 Å, and then has 1 S at 2.08 Å. At a charge of 0, one S atom nearby moves 1.6 Å towards the site, and then has 2 S at 2.07 Å. At a charge of +2, one S atom nearby moves 2.1 Å, into the empty site, and then has 3 S at 2.03 to 2.08 Å.", "The following capture's numbers are only for information, and aren't settled, since its level may in truth be shallow. At a charge of −4 the defect can capture a hole from the valence-band top, which frees 1.52 eV. The atoms then move, by 3.0 amu^½ Å in mass-weighted distance, and give 0.23 eV to phonons, so the emission peaks at 1.29 eV. Of that relaxation, 0.14 eV is the correction for the cell's size, mostly for the ions' polarisation beyond it. The motion and its forces are only those within the cell. By the forces that set off that motion, the phonons' mean energy is 18 meV, and so the Huang–Rhys factor is 13. That makes the band 0.15 eV wide at half its height in the cold, and 0.26 eV at 300 K. The two states' parabolas cross 1.8 eV up, which is the classical barrier to capture without light. Any error in HSE06's gap passes into these energies. This capture is at the level (−3/−4), 1.52 eV above the valence-band top and 1.15 eV below the conduction-band bottom. That isn't among the levels above, since the state at a charge of −3 misses being stable by 0.42 eV where it comes nearest. In that state, with one unpaired electron and 69% of the atoms' spin on two S, its 4 nearest S (at first 2.10 to 2.14 Å away) move by 0.1 to 0.3 Å outwards.", "With the Fermi level at the conduction-band bottom, Cu on Si's site and a distant vacancy of Cu together cost 1.5 eV less, so there this vacancy may turn into such a pair.", "With the Fermi level less than 0.52 eV below the conduction-band bottom its energy is below zero, so it would form until it had pushed the Fermi level back.", "The size correction reaches 2.7 eV, so the energy at a charge of −3 and −4 is less sure. At a charge of +2 it has in effect become S on Si's site beside a vacancy of S. No barrier to that change was calculated, so a plain vacancy may persist, with other levels. Only the nearest neighbours are listed, so longer bonds may be left out. HSE06 often makes so wide a gap too narrow, by a few tenths of an eV or, in the widest, by over 2 eV, so levels may lie further from one edge or both than is given, and one just inside the true gap may be missed. The edges' error also passes into the formation energies of charged states, and of those with a shallow or localised carrier."]}, "run_times": {"this_property": ["Our DFT code, r²SCAN single point (24 atoms, 36 k-points): 25 s on 4 vCPUs (AMD EPYC).", "Our DFT code, HSE06 single point with band energies (24 atoms, 36 k-points, bands at 2 k-points): 3.6 min on 32 vCPUs (AMD EPYC).", "Our DFT code, r²SCAN single point with band energies (24 atoms, 45 k-points, bands at 4 k-points): 33 s on 4 vCPUs (AMD EPYC).", "Our DFT code, r²SCAN DFPT Γ-point phonons, permittivity and Born charges with their ground state (24 atoms, 45 k-points, further k-points of its own for the field's response): 2.7 min on 16 vCPUs (AMD EPYC).", "pydefect, finite-size charge corrections, 54 runs: 2 to 5 s each on 4 vCPUs, summing to 2.5 min.", "Its runs, timed or not, include those on the perfect crystal, and any on an element, but not those behind its hull of competing phases."]}}